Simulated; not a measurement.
{"formula": "Ta4V2Ge3C3", "space_group": "C2/c", "property": "plasma frequency and Fermi velocity", "method": {"name": "r²SCAN", "program": "The DFT code and BoltzTraP2 26.3.1", "known_error": "In our tests on 28 metals, its plasma frequencies missed the measured ones by 13% in the median and were mostly too high, most of all in the magnets Fe and FeSn, at 1.7 and 2.6 times the measured."}, "notes": ["BoltzTraP2 interpolated the bands from 3984 irreducible k-points. The sums over the Fermi surface are at 300 K, without spin–orbit coupling. The plasma frequency is Drude's, unscreened. All electrons are taken to have one mean free path λ, which isn't calculated. Correlations that make electrons heavier are left out."], "structure": {"cell": {"a": 9.512, "b": 5.493, "c": 12.68, "beta": 104.45}, "sites": [["Ta", "8f", 0.115, 0.0851, 0.0953], ["Ta", "8f", 0.2191, 0.0826, 0.4047], ["V", "8f", 0.0546, 0.4176, 0.9168], ["Ge", "4e", 0, 0.8859, 0.25], ["Ge", "8f", 0.1515, 0.4318, 0.2504], ["C", "4c", 0.25, 0.25, 0], ["C", "8f", 0.0827, 0.2517, 0.5]], "relaxed_in": "r²SCAN", "starting_structure": "a calculated one from the Open Quantum Materials Database"}, "values": {"plasma_frequency_eV": 3.55, "rms_fermi_velocity_1e5_m_per_s": 4.19, "resistivity_times_mean_free_path_1e-16_ohm_m2": 18.3, "lowest_plasma_frequency_eV": 3.41, "highest_plasma_frequency_eV": 3.69, "resistivity_times_mean_free_path_along_best_axis_1e-16_ohm_m2": 17.2, "resistivity_times_mean_free_path_along_worst_axis_1e-16_ohm_m2": 19.1}, "ground_state": {"method": "r²SCAN", "program": "dft", "energy_above_hull_meV_per_atom": 14, "magnetic_order": "none"}, "notes_on_the_results": {"notes": ["The plasma frequency is 3.69 eV at 3° from the normal to the bc plane, 3.53 along b and 3.41 at 3° from c, with a root mean square of 3.55. On their own k-mesh, these sums have 0.37 states per eV and atom at the Fermi level.", "The resistivity times λ is 17.2 × 10⁻¹⁶ Ω m² normal to the bc plane, 18.8 along b and 19.1 along c, with a harmonic mean of 18.3."]}, "run_times": {"this_property": ["r²SCAN single point with band energies, 13 runs (24 atoms, 144 k-points): from 26 s (bands at 86 k-points) to 98 s (bands at 523 k-points) on 16 vCPUs, summing to 15 min.", "BoltzTraP2, band interpolation and Boltzmann transport, 4 runs (24 atoms, 12 bands): from 4 s (86 irreducible k-points) to 11 s (1,357 irreducible k-points) on 4 vCPUs (Intel Xeon), summing to 24 s.", "BoltzTraP2, band interpolation and Boltzmann transport (24 atoms, 12 bands, 3,984 irreducible k-points): 39 s on 32 vCPUs (Intel Xeon).", "Together these used 4.3 vCPU-hours."]}}